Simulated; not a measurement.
{"formula": "ZrO2", "space_group": "Pca2_1", "property": "a dopant's or impurity's charge states, levels and formation energy", "of": {"defect": "Ta on Zr's site"}, "series": ["Guests on Zr's site in ZrO2 (Pca2_1)", "Ta on Zr's site in different crystals"], "results": {"r²SCAN": {"method": {"name": "r²SCAN supercell at one k-point, searched from several starting structures in PBEsol, corrected for its size, and set against HSE06's band edges, with the energies of the states that are stable or nearly so from a larger supercell of 192 atoms", "program": "VASP 6.6.1 for the supercells and the alignment of the band edges, and our DFT code for the host's permittivities, gap in HSE06 and competing phases, with our own scripts for the search, the relaxations and the size correction", "known_error": "As it's run here, against 33 measured levels of 4d and 5d metals on a site (21 in Si or Ge), this method was 0.18 eV off on average, or 14% of the gap (35% at worst), and mostly too high, where guessing mid-gap is 26% off. Any that it didn't find in the gap (5) count as at its edge. That passed our mark. As it's run here, 16 levels of single donors were 0.12 eV from measured ones on average, or 39% of their mean depth. It gave no value for 4 more, which may be the harder ones. The tests of the method as it's run here weren't blind: the calculation, and our rules for which values count, were refined after results on those cases had been seen, though nothing was fitted to them. With earlier builds and no larger supercell, a blind test missed our pass mark on 20 donors, whose depths were 0.15 eV from measured ones on average (75% of the mean depth). Formation energies were checked only for 8 interstitial 3d metals in Si, and were 0.43 eV (16%) from measured ones on average, and mostly too low.", "formation_energies": "They are VASP's, all lowered by 0.11 eV, which is our DFT code's difference from it on single points at a charge of +1, each with its own elements. That is because VASP's PAW files here are lighter."}, "values": {"host_band_gap_in_HSE06_eV": 5.5, "stable_charges": [1, 0, -1], "transition_levels": [{"charges": "+1/0", "above_valence_band_eV": 4.64, "below_conduction_band_eV": 0.86}, {"charges": "0/-1", "above_valence_band_eV": 4.89, "below_conduction_band_eV": 0.61}], "formation_energy_with_fermi_level_at_valence_band_top_eV": {"+1": -3.86, "0": 0.79, "-1": 5.68}, "formation_energy_with_fermi_level_in_mid_gap_eV": -1.11, "growth_for_these_energies": {"favours_the_defect": "most", "chemical_potentials_from_elements_at_0_K_eV": {"Ta": -0.09, "Zr": -2.61}, "in_equilibrium_with": ["solid Ta₄O₅ (structure by analogy)", "solid Ta₂O₅ (structure by analogy)"]}, "unpaired_electrons": {"+1": 0, "0": 1, "-1": 2}, "capture_of_a_carrier": {"charge_before": 0, "captures": "hole", "zero_phonon_line_eV": 4.64, "relaxation_energy_eV": 0.75, "mean_phonon_energy_meV": 77, "huang_rhys_factor": 9.8, "classical_barrier_to_nonradiative_capture_eV": 5.01, "emission_peak_if_radiative_eV": 3.89, "emission_width_at_300_K_eV": 0.6}}, "bader_charges": {"method": "Bader's partition of r²SCAN's density in our DFT code, on VASP's structures and spins, in units of e. They are usually much smaller than formal charges.", "by_the_cell's_charge": {"+1": {"guest": 3.05, "atom_that_it_replaces": 2.69, "nearest_neighbours": [{"element": "O", "count": 7, "mean_charge": -1.32, "in_the_perfect_crystal": -1.35}]}, "0": {"guest": 2.7, "atom_that_it_replaces": 2.69, "nearest_neighbours": [{"element": "O", "count": 7, "mean_charge": -1.34, "in_the_perfect_crystal": -1.35}]}, "−1": {"guest": 2.36, "atom_that_it_replaces": 2.69, "nearest_neighbours": [{"element": "O", "count": 7, "mean_charge": -1.35, "in_the_perfect_crystal": -1.35}]}}}, "second_code": {"method": "Our DFT code repeated the stable states in r²SCAN as single points on VASP's structures and spins, with its own PAW files and its own energies of the elements. It then searched each for a lower electronic state, with the spin free and the atoms held. The structures, the band edges, any change in a larger supercell and any hydrogen-like estimate are taken from the first calculation, so those aren't checked.", "levels_above_valence_band": {"(+1/0)": {"VASP_eV": 4.64, "dft_eV": 4.67, "difference_as_percent_of_the_gap": 0.6}, "(0/−1)": {"VASP_eV": 4.89, "dft_eV": 4.91, "difference_as_percent_of_the_gap": 0.3}}, "formation_energy_from_the_elements_in_mid_gap": {"VASP_eV": 1.53, "dft_eV": 1.41, "difference_as_percent": -7.4}, "search_by_charge": {"+1": "It found no state more than 0.05 eV lower.", "0": "It found no state more than 0.05 eV lower.", "−1": "It found no state more than 0.05 eV lower."}}, "g0w0": {"method": "Our DFT code ran G₀W₀ from r²SCAN, without spin–orbit coupling, on the host's own cell, with a k-mesh of 3×3×3, and on the defect's closed shells, with the supercell's 96 sites and one k-point. A closed shell's quasiparticle gives the level with the atoms held, and our own code corrects that for the cell's size, taking its charge as a point. VASP's energy of the relaxation that follows is added where an electron leaves, and subtracted where one arrives. A level that takes several electrons at once is the mean of its steps. These levels weren't converged in the cell's size or checked against measurements, and a d or f level can depend strongly on the functional from which G₀W₀ starts.", "host's_gap_eV": 5.74, "levels": {"(+1/0)": {"r²SCAN's_level_as_percent_of_HSE06's_gap": 84, "G₀W₀'s_level_above_its_valence_band_eV": 4.84, "as_percent_of_its_gap": 84, "steps": [{"from_charge": 1, "to_charge": 0, "G₀W₀'s_level_with_the_atoms_held_eV": 5.34, "r²SCAN's_relaxation_energy_eV": 0.5, "change_in_a_larger_supercell_eV": 0.01}]}}}}, "HSE06": {"method": {"name": "HSE06 supercell at one k-point, with the atoms relaxed from where r²SCAN left them after a search in PBEsol, and corrected for its size, with r²SCAN's changes of energy in a larger supercell of 192 atoms", "program": "Our DFT code, after the semilocal runs in VASP 6.6.1, with our own scripts for the search, the relaxations and the size correction", "known_error": "As it's run here, against 33 measured levels of 4d and 5d metals on a site (21 in Si or Ge), this method was 0.12 eV off on average, or 10% of the gap (32% at worst), and mostly too high, where guessing mid-gap is 26% off. Any that it didn't find in the gap (6) count as at its edge. That passed our mark. As it's run here, 19 levels of single donors were 0.10 eV from measured ones on average, or 32% of their mean depth. It gave no value for 1 more, which may be the harder ones. The tests of the method as it's run here weren't blind: the calculation, and our rules for which values count, were refined after results on those cases had been seen, though nothing was fitted to them. With an earlier build of VASP, no larger supercell and the atoms held, a blind test missed our pass mark on 20 donors, whose depths were 0.13 eV from measured ones on average (59% of the mean depth)."}, "values": {"host_band_gap_eV": 5.53, "stable_charges": [1, 0, -1], "transition_levels": [{"charges": "+1/0", "above_valence_band_eV": 4.7, "below_conduction_band_eV": 0.83}, {"charges": "0/-1", "above_valence_band_eV": 5.0, "below_conduction_band_eV": 0.53}], "capture_of_a_carrier": {"charge_before": 0, "captures": "hole", "zero_phonon_line_eV": 4.7, "relaxation_energy_eV": 0.94, "mean_phonon_energy_meV": 78, "huang_rhys_factor": 12.0, "classical_barrier_to_nonradiative_capture_eV": 3.76, "emission_peak_if_radiative_eV": 3.76, "emission_width_at_300_K_eV": 0.67}}}, "DD-RSH-CAM": {"method": {"name": "DD-RSH-CAM supercell at one k-point, with the atoms relaxed from where r²SCAN left them after a search in PBEsol, and corrected for its size, with r²SCAN's changes of energy in a larger supercell of 192 atoms", "program": "Our DFT code, after the semilocal runs in VASP 6.6.1, with our own scripts for the search, the relaxations and the size correction", "known_error": "As it's run here, against 31 measured levels of 4d and 5d metals on a site (21 in Si or Ge), this method was 0.17 eV off on average, or 13% of the gap (32% at worst), and mostly too high, where guessing mid-gap is 25% off. Any that it didn't find in the gap (6) count as at its edge. That passed our mark. It gave no value for 2 more. As it's run here, 20 levels of single donors were 0.15 eV from measured ones on average, or 50% of their mean depth, and mostly too deep. The tests of the method as it's run here weren't blind: the calculation, and our rules for which values count, were refined after results on those cases had been seen, though nothing was fitted to them. With an earlier build of VASP, no larger supercell and the atoms held, a blind test missed our pass mark on 17 donors, whose depths were 0.19 eV from measured ones on average (79% of the mean depth)."}, "values": {"host_band_gap_eV": 6.48, "stable_charges": [1, 0, -1], "transition_levels": [{"charges": "+1/0", "above_valence_band_eV": 5.29, "below_conduction_band_eV": 1.19}, {"charges": "0/-1", "above_valence_band_eV": 5.57, "below_conduction_band_eV": 0.91}], "capture_of_a_carrier": {"charge_before": 0, "captures": "hole", "zero_phonon_line_eV": 5.29, "relaxation_energy_eV": 1.04, "mean_phonon_energy_meV": 79, "huang_rhys_factor": 13.2, "classical_barrier_to_nonradiative_capture_eV": 4.32, "emission_peak_if_radiative_eV": 4.25, "emission_width_at_300_K_eV": 0.71}}}}, "agreement": "The functionals r²SCAN, HSE06 and DD-RSH-CAM agree that this defect can turn positive (a donor level) or negative (an acceptor level), and that it is stable at a charge of +1, 0 and −1. A level counts here however deep it is, and needn't dope the crystal. Of the levels that can be compared, (0/−1) differs most: r²SCAN, HSE06 and DD-RSH-CAM put it 89%, 90% and 86% of the way up their gaps, and differ by 4% of the gap. These results aren't independent: the hybrids start from r²SCAN's structures and spins, or from each other's, and try no other charge, and r²SCAN takes HSE06's band edges.", "formation_energy_from_the_elements_in_mid_gap": {"about": "The guest comes from its element at 0 K, and any atom that it replaces returns to its own, so no compound limits their chemical potentials. The Fermi level is in the middle of HSE06's gap, and each method has its own lowest charge there. The elements have r²SCAN's structures and magnetic orders in each method, but for weak moments and moves worth under 0.05 eV, and any change that r²SCAN found in a larger supercell is added in each. Unless it's noted otherwise, the r²SCAN and rev-vdW-DF2 values are VASP's, shifted by our DFT code's difference from it on single points in r²SCAN. The HSE06 value comes from the same code and supercells as its levels, with no dispersion forces. The rev-vdW-DF2 value comes from single points in VASP on r²SCAN's structures and spins, at each charge within 0.5 eV of the lowest in r²SCAN. HSE06's and rev-vdW-DF2's formation energies haven't been checked against measurements. HSE06's value rests on elemental Ta and Zr, and a hybrid is poorly suited to a metal with partly filled d bands.", "r²SCAN": {"program": "VASP, shifted towards our DFT code", "charge": 1, "energy_eV": 1.41}, "HSE06": {"program": "our DFT code", "charge": 1, "energy_eV": 1.43, "by_charge_with_fermi_level_at_valence_band_top_eV": {"+1": -1.33, "0": 3.37, "−1": 8.37}}, "rev-vdW-DF2": {"program": "VASP, shifted towards our DFT code", "charge": 1, "energy_eV": 1.44}, "agreement": {"on_the_sign": "they agree", "spread_eV": 0.03, "spread_as_percent_of_the_mean_size": 2}}, "explaining_quantities": {"about": "These are for the first supercell, and the charges that came out stable, except those whose energy is only an estimate. Each functional relaxes from the last one's structure, and stops once it's predicted to gain under 8 meV more (16 in r²SCAN, after its first step), so distances may be a few hundredths of an Å off its own minimum, or still the last one's. One k-point can split bonds that should be equal, by as much as 6% for a soft centre in a narrow gap, and so a splitting of that size doesn't show a real distortion. A guest's move off its site may be false too. Orbitals are Kohn–Sham ones at the supercell's one k-point, which misses the band edges, and count from that functional's own valence-band top with no correction for the cell's charge, so they aren't transition levels. The nearest atoms needn't all be bonded.", "host_band_edges_on_r²SCAN's_structure_with_the_mean_potentials_aligned": {"r²SCAN": {"valence_band_top_eV": 0.0, "conduction_band_bottom_eV": 4.39}, "HSE06": {"valence_band_top_eV": -0.73, "conduction_band_bottom_eV": 4.77}}, "host_static_permittivity_in_r²SCAN_principal_values": [21.9, 27.6, 28.1], "r²SCAN": {"moments_and_shares": "within VASP's atomic spheres", "nearest_atoms_of_the_replaced_atom_Å": {"O": [2.04, 2.13, 2.14, 2.16, 2.16, 2.26, 2.26]}, "by_charge": {"+1": {"no_atom_moved_in_this_functional": true, "nearest_atoms_Å": {"O": [1.93, 2.04, 2.05, 2.06, 2.07, 2.19, 2.21]}, "guest_off_its_site_Å": 0.03, "largest_move_of_a_host_atom_Å": 0.13, "the_cell's_moment_μB": 0, "highest_filled_orbital": {"eV": -0.11, "percent_on_the_guest": 0}, "lowest_empty_orbital": {"eV": 4.13, "percent_on_the_guest": 54}}, "0": {"nearest_atoms_Å": {"O": [1.99, 2.1, 2.1, 2.1, 2.11, 2.21, 2.25]}, "guest_off_its_site_Å": 0.04, "largest_move_of_a_host_atom_Å": 0.1, "the_cell's_moment_μB": 1, "moment_on_the_guest_μB": 0.57, "highest_filled_orbital": {"eV": 3.75, "percent_on_the_guest": 63}, "lowest_empty_orbital": {"eV": 4.25, "percent_on_the_guest": 54}}, "-1": {"nearest_atoms_Å": {"O": [2.09, 2.11, 2.16, 2.16, 2.16, 2.24, 2.28]}, "guest_off_its_site_Å": 0.07, "largest_move_of_a_host_atom_Å": 0.1, "the_cell's_moment_μB": 2, "moment_on_the_guest_μB": 1.09, "highest_filled_orbital": {"eV": 3.93, "percent_on_the_guest": 66}, "lowest_empty_orbital": {"eV": 4.42, "percent_on_the_guest": 1}}}}, "HSE06": {"moments_and_shares": "Hirshfeld's and Voronoi's, in our DFT code", "nearest_atoms_of_the_replaced_atom_Å": {"O": [2.04, 2.13, 2.13, 2.15, 2.16, 2.26, 2.29]}, "by_charge": {"+1": {"nearest_atoms_Å": {"O": [1.91, 2.02, 2.03, 2.04, 2.07, 2.21, 2.22]}, "guest_off_its_site_Å": 0.02, "largest_move_of_a_host_atom_Å": 0.14, "the_cell's_moment_μB": 0, "highest_filled_orbital": {"eV": -0.11, "percent_on_the_guest": 0}, "lowest_empty_orbital": {"eV": 5.35, "percent_on_the_guest": 33}}, "0": {"nearest_atoms_Å": {"O": [2.01, 2.1, 2.1, 2.11, 2.13, 2.19, 2.28]}, "guest_off_its_site_Å": 0.04, "largest_move_of_a_host_atom_Å": 0.08, "the_cell's_moment_μB": 1, "moment_on_the_guest_μB": 0.69, "highest_filled_orbital": {"eV": 4.02, "percent_on_the_guest": 57}, "lowest_empty_orbital": {"eV": 5.47, "percent_on_the_guest": 29}}, "-1": {"nearest_atoms_Å": {"O": [2.11, 2.11, 2.17, 2.17, 2.17, 2.24, 2.32]}, "guest_off_its_site_Å": 0.07, "largest_move_of_a_host_atom_Å": 0.12, "the_cell's_moment_μB": 2, "moment_on_the_guest_μB": 1.29, "highest_filled_orbital": {"eV": 4.34, "percent_on_the_guest": 53}, "lowest_empty_orbital": {"eV": 5.55, "percent_on_the_guest": 1}}}}, "DD-RSH-CAM": {"moments_and_shares": "Hirshfeld's and Voronoi's, in our DFT code", "nearest_atoms_of_the_replaced_atom_Å": {"O": [2.04, 2.12, 2.12, 2.13, 2.17, 2.26, 2.32]}, "by_charge": {"+1": {"nearest_atoms_Å": {"O": [1.91, 2.0, 2.02, 2.02, 2.08, 2.21, 2.26]}, "guest_off_its_site_Å": 0.02, "largest_move_of_a_host_atom_Å": 0.14, "the_cell's_moment_μB": 0, "highest_filled_orbital": {"eV": -0.11, "percent_on_the_guest": 0}, "lowest_empty_orbital": {"eV": 6.32, "percent_on_the_guest": 32}}, "0": {"nearest_atoms_Å": {"O": [2.0, 2.09, 2.09, 2.11, 2.13, 2.2, 2.32]}, "guest_off_its_site_Å": 0.04, "largest_move_of_a_host_atom_Å": 0.08, "the_cell's_moment_μB": 1, "moment_on_the_guest_μB": 0.71, "highest_filled_orbital": {"eV": 4.17, "percent_on_the_guest": 59}, "lowest_empty_orbital": {"eV": 6.42, "percent_on_the_guest": 32}}, "-1": {"nearest_atoms_Å": {"O": [2.12, 2.12, 2.17, 2.18, 2.2, 2.26, 2.36]}, "guest_off_its_site_Å": 0.05, "largest_move_of_a_host_atom_Å": 0.13, "the_cell's_moment_μB": 2, "moment_on_the_guest_μB": 1.38, "highest_filled_orbital": {"eV": 4.52, "percent_on_the_guest": 58}, "lowest_empty_orbital": {"eV": 6.51, "percent_on_the_guest": 1}}}}}, "structure": {"host": {"relaxed_in": "r²SCAN", "relaxed_by": "our DFT code", "cell": {"a": 5.286, "b": 5.072, "c": 5.097}, "sites": [["Zr", "4a", 0.0306, 0.2335, 0], ["O", "4a", 0.1342, 0.4323, 0.3583], ["O", "4a", 0.2294, 0.9637, 0.7512]], "starting_structure": "a calculated one from the Materials Project"}, "defect_in_r²SCAN": {"supercell_vectors_Å": [[10.572, 0.0, 0.0], [5.286, -10.144, 0.0], [5.286, 0.0, -10.195]], "the_16_nearest_atoms_from_the_guest_by_charge_Å": {"+1": [["O", -0.85, 1.6, -0.66], ["O", 0.98, -1.31, -1.22], ["O", -1.33, -0.94, 1.25], ["O", 0.48, 0.99, 1.73], ["O", 1.71, 0.97, -0.65], ["O", -1.56, -0.94, -1.22], ["O", 1.24, -1.33, 1.26], ["O", -2.13, 1.73, 1.86], ["Zr", 2.31, 0.01, -2.54], ["Zr", 2.31, 0.0, 2.55], ["O", 0.54, 1.01, -3.25], ["Zr", -0.33, -2.36, 2.55], ["Zr", -0.35, -2.37, -2.55], ["O", -0.89, -3.36, -0.72], ["Zr", -2.66, -2.36, 0.0], ["Zr", 2.64, -2.38, 0.02]], "0": [["O", -0.9, 1.64, -0.65], ["O", 0.51, 1.04, 1.75], ["O", -1.39, -0.94, 1.26], ["O", 1.73, 0.98, -0.67], ["O", 1.03, -1.4, -1.2], ["O", 1.22, -1.32, 1.28], ["O", -1.6, -0.97, -1.25], ["O", -2.15, 1.74, 1.87], ["Zr", 2.26, 0.02, -2.51], ["Zr", 2.28, 0.02, 2.55], ["Zr", -0.36, -2.35, -2.53], ["Zr", -0.36, -2.34, 2.55], ["O", 0.52, 1.04, -3.29], ["Zr", 2.61, -2.37, 0.02], ["Zr", -2.67, -2.35, 0.01], ["O", -0.91, -3.37, -0.71]], "-1": [["O", -0.94, 1.72, -0.73], ["O", 0.5, 1.05, 1.76], ["O", 1.71, 1.06, -0.77], ["O", -1.48, -0.91, 1.29], ["O", 1.06, -1.41, -1.25], ["O", 1.18, -1.38, 1.32], ["O", -1.63, -0.96, -1.27], ["O", -2.16, 1.76, 1.85], ["Zr", 2.24, 0.05, -2.54], ["Zr", 2.25, 0.04, 2.53], ["Zr", -0.39, -2.31, 2.53], ["Zr", -0.37, -2.31, -2.55], ["Zr", 2.59, -2.32, 0.0], ["Zr", -2.68, -2.32, -0.01], ["O", 0.5, 1.08, -3.34], ["O", -0.92, -3.35, -0.74]]}}}, "notes": {"on all the methods": ["Charges from +1 to −1 were calculated, in a supercell of 96 atoms whose images lie 10.6 Å apart. There, at one mean-value k-point, away from Γ, VASP relaxed 41 defect structures with PBEsol, and then, with r²SCAN, the best at each charge that the defect held. A relaxation stops, often at its first step in the second functional, once it is predicted to gain under 4 meV more in the first or 8 meV in the second (16 after its first step), and that gain is counted. One that runs out of steps may have up to 50 meV left. The size correction (after Kumagai and Oba) uses a static permittivity of 22 to 28 by axis. Of the structures in PBEsol, 20 began from random distortions, at charges of +1, 0 and −1. Where PBEsol left other forms near the best there, the lowest few were relaxed in r²SCAN too. That stage found no clearly lower state that is counted.", "Only the nearest neighbours are listed, so longer bonds may be left out.", "Every value leaves out spin–orbit coupling, which in r²SCAN hardly changes the host's gap. It is strong in the 5d shell of Ta, so any level or spin that involves that shell is less sure.", "The host was relaxed with its symmetry kept. On a coarser k-mesh that both codes took, VASP's gap with the supercell's PAW files differs from our DFT code's in HSE06 by +0.004 eV (+0.1%), and in DD-RSH-CAM by +0.013 eV (+0.2%).", "DD-RSH-CAM's share of exact exchange comes from the electronic permittivity in r²SCAN, and wasn't made self-consistent. Fitted to the screening in the random-phase approximation on r²SCAN's bands, its inverse range is 1.49 Å⁻¹.", "The search can still miss a lower structure. In 91 settled defects of a random sample, twelve further random starting structures at each charge that they held lowered the least energy at some Fermi level by over 0.1 eV in 11, in r²SCAN's first supercell. The median of those falls was 0.4 eV (17% of the gap), and the largest 1.9 eV. Counting unstable charges too, 27 of 424 states fell by over 0.1 eV. This record's values include no such further random structures.", "To scale any error here, 0.1 eV is 1.8% of this crystal's gap in HSE06. The tests and other runs of ours that the methods' notes cite mostly used earlier builds of the programs."], "on r²SCAN": ["Aligned by the mean electrostatic potential, HSE06's valence-band top lies 0.73 eV below r²SCAN's, and its conduction-band bottom 0.38 eV above r²SCAN's, whose gap is 4.39 eV with the supercell's settings. Unless it is said below, a deep level stays put while those edges move, so its depth changes by that edge's shift.", "With r²SCAN, VASP also relaxed the states that are stable or nearly so in a larger supercell, of 192 atoms whose images lie 14.4 Å apart, and corrected them likewise. That changed their energies by −0.01 eV at +1, 0.00 eV at 0 and −0.01 eV at −1. The results include those changes, while the structures and the relaxation that follows a capture are the first cell's. Any other charge takes the change of the nearest one that was repeated. Counting from the valence-band top, the first cell alone gave (+1/0) at 4.63 eV; (0/−1) at 4.90 eV.", "At a charge of +1, it has 7 O at 1.93 to 2.21 Å, where Zr had 7 O at 2.04 to 2.27 Å. At a charge of 0, with one unpaired electron and 69% of the atoms' spin on one Ta, it has 7 O at 1.99 to 2.25 Å, where Zr had 7 O at 2.04 to 2.27 Å. At a charge of −1, with two unpaired electrons and 69% of the atoms' spin on one Ta, it has 7 O at 2.09 to 2.28 Å, where Zr had 7 O at 2.04 to 2.27 Å.", "At a charge of 0 the defect can capture a hole from the valence-band top, which frees 4.64 eV. The atoms then move, by 1.1 amu^½ Å in mass-weighted distance, and give 0.75 eV to phonons, so the emission peaks at 3.89 eV. Of that relaxation, 0.30 eV is the correction for the cell's size, mostly for the ions' polarisation beyond it. The motion and its forces are only those within the cell. By the forces that set off that motion, the phonons' mean energy is 77 meV, and so the Huang–Rhys factor is 9.8. That makes the band 0.57 eV wide at half its height in the cold, and 0.60 eV at 300 K. The two states' parabolas cross 5.0 eV up, which is the classical barrier to capture without light. Any error in HSE06's gap passes into these energies. Stiff modes rule the phonons' mean energy, so the Huang–Rhys factor is a lower bound. This isn't the light of a transition within Ta's own d or f shells, which wasn't calculated. The hole is taken from its band's edge, though by this method it first traps itself in this crystal, by 0.52 eV, which would lower the zero-phonon line by as much. In our tests of an earlier version of this method in GaN, emission peaks were 0.15 to 0.9 eV too low, or 4 to 26% of its gap.", "Where Ta has a partly filled d or f shell, its levels are less sure, since r²SCAN misplaces such a shell.", "O₂ is taken as no richer than at 1000 K and 1 bar, and all else is at 0 K. With the Fermi level less than 3.86 eV above the valence-band top its energy is below zero, so it would form until it had pushed the Fermi level back.", "HSE06 often makes so wide a gap too narrow, by a few tenths of an eV or, in the widest, by over 2 eV, so levels may lie further from one edge or both than is given, and one just inside the true gap may be missed. The edges' error also passes into the formation energies of charged states, and of those with a shallow or localised carrier.", "The chemical potentials rest on energies at 0 K in r²SCAN, by our DFT code, of the elements, the host and any competing phases, each relaxed within its symmetry and searched for lower magnetic states in small cells. Those phases were picked from lists of known and predicted crystals by earlier calculations and learned potentials' estimates, so one may have been missed. Unmeasured cells that seem to be only the host with a little of the guest weren't counted.", "The potentials depend on a compound of which our lists have no measured structure. If it isn't really so stable, the defect would usually cost less."], "on HSE06": ["Our DFT code then relaxed the perfect cell and three of the defect's structures in HSE06, on the same lattice. The perfect cell's atoms moved by up to 0.02 Å, which gained 0.05 eV, and the defect's structures were given the same moves beforehand. The valence-band top and the gap of 5.53 eV are HSE06's by our DFT code for the crystal's own cell, whose atoms were relaxed likewise, but on a k-mesh and with its symmetry kept. That widened the gap by 0.03 eV.", "At each structure's end our DFT code searched for a lower electronic state, with the net spin free. The atoms were held in that search, so it can miss a state that is lower only once they have moved. For the states that count it found none more than 0.03 eV lower.", "With r²SCAN, VASP also relaxed the states that are stable or nearly so in a larger supercell, of 192 atoms whose images lie 14.4 Å apart, and corrected them likewise. That changed their energies by −0.01 eV at +1, 0.00 eV at 0 and −0.01 eV at −1. HSE06 wasn't run in that cell, and its energies at those charges are given the same changes. Any other charge takes the change of the nearest one that was repeated.", "As the Fermi level rises through the gap, the defect's charge goes from +1 to 0, then −1. (+1/0) lies 4.70 eV above the valence-band top and 0.83 eV below the conduction-band bottom. (0/−1) lies 5.00 eV above the valence-band top and 0.53 eV below the conduction-band bottom.", "Counting from the valence-band top, the study from r²SCAN's energies, in HSE06's gap of 5.50 eV on r²SCAN's structure, has (+1/0) at 4.64 eV; (0/−1) at 4.89 eV.", "At a charge of +1, it has 7 O at 1.91 to 2.22 Å, where Zr had 7 O at 2.04 to 2.29 Å. At a charge of 0, with one unpaired electron and 69% of the atoms' spin on one Ta, it has 7 O at 2.01 to 2.28 Å, where Zr had 7 O at 2.04 to 2.29 Å. At a charge of −1, with two unpaired electrons and 64% of the atoms' spin on one Ta, it has 7 O at 2.11 to 2.32 Å, where Zr had 7 O at 2.04 to 2.29 Å.", "The defect's own relaxation in HSE06 gained 0.01 eV at +1, 0.02 eV at 0 and 0.03 eV at −1.", "At a charge of 0 the defect can capture a hole from the valence-band top, which frees 4.70 eV. The atoms then move, by 1.3 amu^½ Å in mass-weighted distance, and give 0.94 eV to phonons, so the emission peaks at 3.76 eV. Of that relaxation, 0.32 eV is the correction for the cell's size, mostly for the ions' polarisation beyond it. The motion and its forces are only those within the cell. By the forces that set off that motion, the phonons' mean energy is 78 meV, and so the Huang–Rhys factor is 12. That makes the band 0.64 eV wide at half its height in the cold, and 0.67 eV at 300 K. The two states' parabolas cross 3.8 eV up, which is the classical barrier to capture without light. Any error in HSE06's gap passes into these energies. Stiff modes rule the phonons' mean energy, so the Huang–Rhys factor is a lower bound. This isn't the light of a transition within Ta's own d or f shells, which wasn't calculated. This hybrid's light, as it's calculated here, wasn't checked against measurement.", "Where Ta has a partly filled d or f shell, its levels are less sure, since its starting structures and spins come from semilocal functionals, and a hybrid too can misplace such a shell.", "HSE06 often makes so wide a gap too narrow, by a few tenths of an eV or, in the widest, by over 2 eV, so levels may lie further from one edge or both than is given, and one just inside the true gap may be missed."], "on DD-RSH-CAM": ["Our DFT code then relaxed the perfect cell and three of the defect's structures in DD-RSH-CAM, on the same lattice. The perfect cell's atoms moved by up to 0.06 Å, which gained 0.20 eV, and the defect's structures were given the same moves beforehand. The valence-band top and the gap of 6.48 eV are DD-RSH-CAM's by our DFT code for the crystal's own cell, whose atoms were relaxed likewise, but on a k-mesh and with its symmetry kept. That widened the gap by 0.08 eV. DD-RSH-CAM's share of exact exchange falls from 100% at short range to 20% at long range, which is the inverse of the crystal's electronic permittivity, and is half way between at 0.3 Å. Where a band edge is made of d levels whose shell isn't full, DD-RSH-CAM's gap can be far too wide: by 1 to 3 eV in the monoxides from MnO to NiO (Liu et al., 2020, J. Phys.: Condens. Matter 32, 015502). In our tests it is 0.7 eV too wide in TiO₂, whose shell is empty, and in LiCoO₂, whose cobalt has no moment, it is 6.5 eV where HSE06 gives 4.2.", "At each structure's end our DFT code searched for a lower electronic state, with the net spin free. The atoms were held in that search, so it can miss a state that is lower only once they have moved. For the states that count it found none more than 0.03 eV lower.", "With r²SCAN, VASP also relaxed the states that are stable or nearly so in a larger supercell, of 192 atoms whose images lie 14.4 Å apart, and corrected them likewise. That changed their energies by −0.01 eV at +1, 0.00 eV at 0 and −0.01 eV at −1. DD-RSH-CAM wasn't run in that cell, and its energies at those charges are given the same changes. Any other charge takes the change of the nearest one that was repeated.", "As the Fermi level rises through the gap, the defect's charge goes from +1 to 0, then −1. (+1/0) lies 5.29 eV above the valence-band top and 1.19 eV below the conduction-band bottom. (0/−1) lies 5.57 eV above the valence-band top and 0.91 eV below the conduction-band bottom.", "Counting from the valence-band top, the study from r²SCAN's energies, in HSE06's gap of 5.5 eV, has (+1/0) at 4.64 eV; (0/−1) at 4.89 eV. That puts (+1/0) 0.85 eV and (0/−1) 0.61 eV below HSE06's conduction-band bottom.", "At a charge of +1, it has 7 O at 1.91 to 2.26 Å, where Zr had 7 O at 2.03 to 2.33 Å. At a charge of 0, with one unpaired electron and 71% of the atoms' spin on one Ta, it has 7 O at 2.00 to 2.32 Å, where Zr had 7 O at 2.03 to 2.33 Å. At a charge of −1, with two unpaired electrons and 69% of the atoms' spin on one Ta, it has 7 O at 2.12 to 2.36 Å, where Zr had 7 O at 2.03 to 2.33 Å.", "The defect's own relaxation in DD-RSH-CAM gained 0.02 eV at +1, 0.03 eV at 0 and 0.07 eV at −1.", "At a charge of 0 the defect can capture a hole from the valence-band top, which frees 5.29 eV. The atoms then move, by 1.4 amu^½ Å in mass-weighted distance, and give 1.04 eV to phonons, so the emission peaks at 4.25 eV. Of that relaxation, 0.33 eV is the correction for the cell's size, mostly for the ions' polarisation beyond it. The motion and its forces are only those within the cell. By the forces that set off that motion, the phonons' mean energy is 79 meV, and so the Huang–Rhys factor is 13. That makes the band 0.68 eV wide at half its height in the cold, and 0.71 eV at 300 K. The two states' parabolas cross 4.3 eV up, which is the classical barrier to capture without light. Any error in DD-RSH-CAM's gap passes into these energies. Stiff modes rule the phonons' mean energy, so the Huang–Rhys factor is a lower bound. This isn't the light of a transition within Ta's own d or f shells, which wasn't calculated. This hybrid's light, as it's calculated here, wasn't checked against measurement.", "Where Ta has a partly filled d or f shell, its levels are less sure, since its starting structures and spins come from semilocal functionals, and a hybrid too can misplace such a shell."]}, "run_times": ["HSE06 single point, with a search for lower states, in our DFT code, 2 runs (96 atoms): 230 to 512 s each on 8 vCPUs (AMD EPYC).", "HSE06 relaxation, with a search for lower states, in our DFT code, 4 runs (96 atoms): 405 to 1,887 s each on 8 vCPUs (AMD EPYC).", "HSE06 band edges of the host in our DFT code (12 atoms): 16 s on 16 vCPUs (AMD EPYC).", "HSE06 relaxation of the host's own cell in our DFT code (12 atoms): 37 s on 8 vCPUs (AMD EPYC).", "HSE06 band edges of the host in our DFT code (12 atoms): 73 s on 8 vCPUs (Intel Xeon).", "DD-RSH-CAM single point, with a search for lower states, in our DFT code, 2 runs (96 atoms): 353 to 825 s each on 8 vCPUs (AMD EPYC).", "DD-RSH-CAM relaxation, with a search for lower states, in our DFT code, 4 runs (96 atoms): 855 to 3,022 s each on 8 vCPUs (AMD EPYC).", "DD-RSH-CAM band edges of the host in our DFT code (12 atoms): 26 s on 16 vCPUs (AMD EPYC).", "DD-RSH-CAM relaxation of the host's own cell in our DFT code (12 atoms): 79 s on 8 vCPUs (AMD EPYC).", "DD-RSH-CAM band edges of the host in our DFT code (12 atoms): 36 s on 8 vCPUs (AMD EPYC).", "HSE06 single point of a reference in our DFT code, 2 runs (1 to 2 atoms): 27 to 41 s each on 8 vCPUs (AMD EPYC).", "r²SCAN single point, with a search for lower states, in our DFT code, 4 runs (96 atoms): 57 to 108 s each on 8 vCPUs (AMD EPYC).", "r²SCAN single point of a reference in our DFT code, 2 runs (1 to 2 atoms): 4 to 8 s each on 8 vCPUs (AMD EPYC).", "G₀W₀ of the host in our DFT code (12 atoms): 18 s on 16 vCPUs (AMD EPYC).", "G₀W₀ of a doped supercell in our DFT code (96 atoms): 77 s on 16 vCPUs (AMD EPYC)."]}